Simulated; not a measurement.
{"defect": "interstitial H", "place": "5.2 Å into the β-Ga₂O₃ from interface 2, β-Ga₂O₃(-201) over amorphous SiO₂", "stack": "amorphous SiO₂ on β-Ga₂O₃(-201)", "series": ["interstitial H in a stack of amorphous SiO₂ on β-Ga₂O₃(-201), by its depth at interface 2, β-Ga₂O₃(-201) over amorphous SiO₂"], "model": "The clean cell has 249 atoms and is 10.6 × 10.6 Å in the plane. It repeats 14 Å of β-Ga₂O₃ and 13 Å of amorphous SiO₂, with no vacuum. The periodic stack has 14 Å of β-Ga₂O₃(-201), at its own lattice, and 13 Å of amorphous SiO₂, with two abrupt interfaces and no hydrogen. The glass was melted and quenched between the crystal's faces, with springs to keep the crystal whole, on the learned potential NEP89, and then annealed on the learned potential PET-MAD, while a restraint kept the layers from polarising along the normal. This one was chosen from 8 that r²SCAN relaxed, by their energies, gaps, built-in fields and odd coordinations. r²SCAN aged it by keeping whichever of 210 local disturbances lowered it, and relaxed its atoms and its period. In r²SCAN its highest filled orbital is a tail state, mostly on one O atom. It is one model of many possible local structures. In HSE06 the clean stack has filled states on O up to 0.4 eV over the crystal's valence edge, which can take a hole from a defect.", "method": "Plane-wave PAW DFT in our DFT code, with waves that fade out about a cutoff of 510 eV and end at 561, the one k-point (¼, ¼, ¼) and 0.01 eV of Gaussian smearing. The meta-GGA r²SCAN and the screened hybrid HSE06 each relaxed all the atoms, at a fixed lattice. The learned potential PET-MAD, which knows no charge, relaxed 70 starts near this site and proposed 23 forms. Rough neutral single points, and then the relaxed states' orbitals, suggested which charges could be stable with the Fermi level between about -0.3 and 4.4 eV on HSE06's scale below. No charge past ±4 was tried, nor past ±2 in a cell that differs from the clean one only by an O atom or an added H. r²SCAN relaxed the likeliest forms, and some that were built by rule, with the charge +1, 0 or −1. In each charge that it held, it also relaxed any new form among the lowest two that another learned potential found from those forms and 32 or more distortions. That search had two rounds, whose starts and forms are counted together, repeats included. The second had more and other distortions, and handed up to twice as many forms to r²SCAN. HSE06 relaxed the lowest of them and further starts, with the charge +1, 0 or −1. Each charge's lowest state was then solved again, in every functional, with a free spin and a search for lower electronic states. A charge counts only if it stays at the defect. Its periodic images are removed by this study's own solution of Komsa and Pasquarello's model, with a Gaussian charge and a fitted dipole between layers of calculated permittivity, lined up at the far atoms. As a check, HSE06 relaxed each state again in a cell of twice the area, without that search. A layer's band edges are calculated apart, in the same functional on a k-mesh, and lined up by the potential at its inner atoms. They are the bulk material's, and lack a thin layer's confinement, though a monolayer's are those of the lone sheet. A crystal's have r²SCAN's shift from spin–orbit coupling, which nothing else has, and a glass's lie in the tails of its bands. No energy has vibrations or temperature.", "known_errors": "Against 10 measured levels of dangling bonds at Si and SiC under SiO₂, HSE06 was 0.58 eV off on average (28% of the gap). That failed our check, as it did no better between like cases than predicting no change. On Si its +1/0 levels were on average 0.31 eV too low (28%), and its 0/−1 levels 0.13 eV too high (12%). On SiC those of a C adatom over a second-layer C, which may not be the measured centre, were 2.01 eV too high (62%). Against 46 measured levels of main-group defects in bulk crystals, placed in the middle of such stacks' channels, HSE06 gave a value for 43, and was 0.13 eV off on average (7% of the gap). That missed our marks, but beat predicting no change between like cases. Against 24 measured levels of transition metals placed likewise, HSE06 was 0.18 eV off on average (13% of the gap). That passed our check. Against 9 measured levels in insulators, which are less surely assigned, HSE06 gave a value for 7, and was 0.54 eV off on average (8% of the insulator's calculated gap), mostly too low. That missed our marks, but beat predicting no change between like cases. Against 36 measured valence offsets at insulators, HSE06 was 0.73 eV off on average (36% of their size), mostly too low. That missed our marks, but beat predicting no change between like cases. HSE06's isotropic hyperfine couplings were a median of 22% from 9 measured ones. That missed our marks, but beat predicting no change between like cases. This stack's HSE06 barrier for holes from β-Ga₂O₃ into amorphous SiO₂, as a mean over its interfaces, is 0.39 eV (39%) under the median of 3 laboratories' measurements, which span 0.8 eV. A 4×4 k-mesh moved r²SCAN's formation energies of seven defects by up to 0.03 eV (about 1%) in a stack on Si that is 12 Å wide, and a Si vacancy's by 0.18 eV (about 5%) in one of 11 Å. The search for forms had one round unless the method says two, and it can miss a lower one, above all in a glass. After one round, a harder search put some charge over 0.1 eV lower in r²SCAN in 18 of 70 random defects, by 0.55 eV on average (19% of those formation energies) and up to 1.3. After two, a third round did so in 8 of 50 others, by 0.47 eV on average (23% of those formation energies) and up to 1.0. A state with fewer than two unpaired electrons had our DFT code's light search for lower electronic states, and its standard one lowered none of 180 such states. In 139 defects, VASP's r²SCAN levels on the same structures differed by 0.02 eV on average (0.8% of the first layer's HSE06 gap).", "notes": ["In HSE06's charge 0 the H is no atom or hydride, but still a proton on an anion, and each electron beyond charge +1 lies on the stack's own atoms beside it.", "In charge +1 it lies 4.2 Å into the β-Ga₂O₃ from interface 2, β-Ga₂O₃(-201) over amorphous SiO₂.", "At a level outside the gap of β-Ga₂O₃, one of the two charges would in time give its carrier to those bands. It stays at the defect here, since this thin cell's gap is wider or its own atoms hold it."], "conventions": "Edges, levels and orbitals count from each functional's own valence edge of β-Ga₂O₃, where that layer comes nearest to the defect. A formation energy has the Fermi level there, and exchanges atoms with H₂ molecules. Atoms keep their numbers in the clean stack. The near atoms' places count from the defect's centre, with z across the layers. Each is at its periodic image nearest that, so a bond may cross the cell's edge. An IAO charge is an atom's charge in our DFT code's intrinsic atomic orbitals. A distortion includes any shift of whole layers against each other, which so small a cell can exaggerate.", "band_edges_eV": {"HSE06": {"β-Ga₂O₃": {"valence": 0.0, "conduction": 4.19}, "amorphous SiO₂": {"valence": -0.4, "conduction": 7.07}}, "HISS": {"β-Ga₂O₃": {"valence": 0.0, "conduction": 5.35}, "amorphous SiO₂": {"valence": -0.41, "conduction": 8.13}}, "TASK": {"β-Ga₂O₃": {"valence": 0.0, "conduction": 4.22}, "amorphous SiO₂": {"valence": -0.46, "conduction": 8.04}}, "r²SCAN": {"β-Ga₂O₃": {"valence": 0.0, "conduction": 3.02}, "amorphous SiO₂": {"valence": -0.37, "conduction": 5.99}}, "G₀W₀ from HSE06, in the bulk crystal, on HSE06's scale, with no like correction to the defect's levels": {"known_error": "G₀W₀'s edges aren't shown to be better than the hybrids'. It has no vertex terms or vibrations, its gap of Si is 1.41 eV, or 26% over the 1.12 measured at room temperature, and a start from r²SCAN made seven crystals' gaps 6 to 15% narrower.", "β-Ga₂O₃": {"valence": -1.09, "conduction": 4.38}}}, "lowest held charges as the Fermi level rises through the gap of β-Ga₂O₃": {"HSE06": ["+1", "−1"], "HISS": ["+1", "−1"], "TASK": ["+1", "−1"], "r²SCAN": ["+1"]}, "charge_transition_levels": [{"charges": "+1/0", "eV": {"HSE06": 4.7, "HISS": 5.61, "TASK": 4.27}, "against β-Ga₂O₃": {"over the conduction edge": ["HSE06", "HISS", "TASK"]}, "in_HSE06": {"both_charges_can_be_the_lowest": false, "mass_weighted_distortion_angstrom_root_u": 5.1, "note": "The two charges differ in their bonds, so the distortion and any relaxation energy include that rebonding, which may have a barrier.", "from the edges of β-Ga₂O₃, eV": {"over_valence": 4.7, "under_conduction": -0.51}, "from the edges of amorphous SiO₂, eV": {"over_valence": 5.1, "under_conduction": 2.37}, "at the fixed atoms of charge 0": {"vertical_level_eV": 3.22, "relaxation_energy_eV": 1.48}, "eV in a cell of twice the area": 4.67}}, {"charges": "+1/−1", "eV": {"HSE06": 3.96, "HISS": 4.68, "TASK": 3.31, "r²SCAN": 3.03}, "against β-Ga₂O₃": {"in the gap": ["HSE06", "HISS", "TASK"], "over the conduction edge": ["r²SCAN"]}, "in_HSE06": {"both_charges_can_be_the_lowest": true, "mass_weighted_distortion_angstrom_root_u": 5.9, "note": "The two charges differ in their bonds, so the distortion and any relaxation energy include that rebonding, which may have a barrier.", "from the edges of β-Ga₂O₃, eV": {"over_valence": 3.96, "under_conduction": 0.24}, "from the edges of amorphous SiO₂, eV": {"over_valence": 4.36, "under_conduction": 3.12}, "eV in a cell of twice the area": 3.96}}, {"charges": "0/−1", "eV": {"HSE06": 3.21, "HISS": 3.75, "TASK": 2.36}, "against β-Ga₂O₃": {"in the gap": ["HSE06", "HISS", "TASK"]}, "in_HSE06": {"both_charges_can_be_the_lowest": false, "mass_weighted_distortion_angstrom_root_u": 3.6, "note": "The two charges differ in their bonds, so the distortion and any relaxation energy include that rebonding, which may have a barrier.", "from the edges of β-Ga₂O₃, eV": {"over_valence": 3.21, "under_conduction": 0.98}, "from the edges of amorphous SiO₂, eV": {"over_valence": 3.61, "under_conduction": 3.86}, "at the fixed atoms of charge −1": {"vertical_level_eV": 0.98, "relaxation_energy_eV": 2.23}, "eV in a cell of twice the area": 3.24}}], "U = E(q+1) + E(q−1) − 2E(q), in eV, by q": {"0": {"HSE06": -1.49, "HISS": -1.86, "TASK": -1.91}}, "charge_states": [{"charge": "+1", "formation_energy_eV": {"HSE06": -2.83, "HISS": -3.49, "r²SCAN": -1.92}, "in_HSE06": {"net_spin_moment_mu_B": 0, "atoms": [{"atom": "H250", "bonds_angstrom": {"O101": 0.967}, "iao_charge": 0.38}], "new_bonds_angstrom": {"O101–H250": 0.97}, "largest_move_of_a_host_atom_angstrom": {"within 5 Å": 0.22, "beyond": 0.08}, "included_correction_for_periodic_images_eV": 0.05, "near_atoms_angstrom": {"O74": [0.47, -0.3, 0.74], "Ga21": [1.67, -1.52, 0.08], "H250": [1.71, 1.03, -1.07], "Ga17": [-2.06, 0.22, -0.96], "Ga27": [-1.07, -0.89, 1.88], "O63": [-2.23, 0.35, 0.85], "Ga26": [1.11, 1.22, 1.83], "O101": [1.24, 1.32, -1.86], "O105": [-1.06, -0.81, -2.27], "O68": [-0.07, 2.5, 0.82], "Ga18": [-0.07, 2.54, -1.02], "O119": [1.77, -1.48, -1.81], "O92": [-1.61, 1.86, -1.63], "O76": [-1.69, -2.4, 0.79], "O66": [-0.65, 0.87, 2.84], "Ga11": [0.75, -0.49, -3.09], "O80": [2.67, 1.76, 0.72]}}, "change of HSE06's formation energy in a cell of twice the area, eV": 0.02, "higher_forms_without_the_electronic_search": {"r²SCAN": [{"eV_higher": 0.11, "net_spin_moment_mu_B": 0, "new_bonds_angstrom": {"O74–H250": 0.97}}, {"eV_higher": 0.41, "net_spin_moment_mu_B": 0, "new_bonds_angstrom": {"O105–H250": 0.97}, "broken_bonds_angstrom": {"Ga2–O105": 2.89}}, {"eV_higher": 0.45, "net_spin_moment_mu_B": 0, "new_bonds_angstrom": {"O111–H250": 0.98}}, {"eV_higher": 0.63, "net_spin_moment_mu_B": 0, "new_bonds_angstrom": {"O119–H250": 1.0}, "broken_bonds_angstrom": {"Ga10–O119": 2.83}}, {"eV_higher": 0.7, "net_spin_moment_mu_B": 0, "new_bonds_angstrom": {"Ga22–O75": 2.05, "O111–H250": 0.96}, "broken_bonds_angstrom": {"Ga22–O111": 3.01}}]}}, {"charge": "0", "formation_energy_eV": {"HSE06": 1.88, "HISS": 2.12}, "in_HSE06": {"net_spin_moment_mu_B": 1, "atoms": [{"atom": "H250", "bonds_angstrom": {"O74": 1.004}, "iao_charge": 0.31}, {"atom": "Ga17", "bonds_angstrom": {"O92": 1.855, "O99": 1.855, "O63": 1.932, "O105": 2.061}, "bond_angles_degrees": [93.4, 98.4, 100.0, 107.0, 108.9, 144.3], "iao_charge": 0.88, "iao_charge_in_the_clean_stack": 1.14}], "new_bonds_angstrom": {"O74–H250": 1.0}, "largest_move_of_a_host_atom_angstrom": {"within 5 Å": 0.19, "beyond": 0.1}, "hirshfeld_spins": {"Ga17": 0.26, "H250": 0.09, "O74": 0.08, "O105": 0.07}, "hyperfine_couplings_MHz": [{"atom": "Ga17", "isotope": "Ga-69", "isotropic": 2227.4, "principal_values": [2177.5, 2180.2, 2324.6]}, {"atom": "O105", "isotope": "O-17", "isotropic": -144.1, "principal_values": [-163.3, -134.7, -134.4]}, {"atom": "O74", "isotope": "O-17", "isotropic": -136.9, "principal_values": [-158.3, -126.3, -126.1]}, {"atom": "O63", "isotope": "O-17", "isotropic": -125.7, "principal_values": [-145.7, -115.9, -115.5]}], "localised_orbitals": [{"eV": 3.73, "spin": "up", "filling": 1.0, "share_on_the_near_atoms": 0.77, "largest_shares": {"H250": 0.2, "Ga17": 0.19, "O105": 0.08, "O63": 0.07}}], "included_correction_for_periodic_images_eV": -0.01, "near_atoms_angstrom": {"H250": [0.0, 0.0, 0.0], "O74": [0.54, -0.34, 0.77], "Ga17": [-1.98, 0.25, -0.96], "Ga21": [1.78, -1.6, 0.0], "Ga27": [-1.17, -0.89, 1.99], "O63": [-2.29, 0.38, 0.94], "Ga26": [1.14, 1.32, 1.89], "O68": [-0.05, 2.47, 0.82], "Ga18": [0.05, 2.38, -1.09], "O101": [1.24, 1.25, -2.01], "O105": [-1.05, -0.84, -2.43], "O119": [1.78, -1.51, -1.84], "O92": [-1.64, 1.95, -1.63], "O76": [-1.68, -2.39, 0.85], "O66": [-0.63, 0.86, 2.86], "Ga11": [0.76, -0.34, -3.03], "O80": [2.7, 1.81, 0.81], "O99": [-3.68, -0.23, -1.53]}}, "change of HSE06's formation energy in a cell of twice the area, eV": 0.0}, {"charge": "−1", "formation_energy_eV": {"HSE06": 5.08, "HISS": 5.86, "r²SCAN": 4.14}, "in_HSE06": {"net_spin_moment_mu_B": 0, "atoms": [{"atom": "H250", "bonds_angstrom": {"Ga17": 1.606, "Ga18": 1.926}, "bond_angles_degrees": [101.8], "iao_charge": -0.16}], "new_bonds_angstrom": {"Ga17–H250": 1.61, "Ga18–H250": 1.93}, "largest_move_of_a_host_atom_angstrom": {"within 5 Å": 0.34, "beyond": 0.09}, "localised_orbitals": [{"eV": 1.54, "spin": "both", "filling": 1.0, "share_on_the_near_atoms": 0.85, "largest_shares": {"H250": 0.33, "O74": 0.14, "O92": 0.1, "O105": 0.08}}], "included_correction_for_periodic_images_eV": 0.05, "near_atoms_angstrom": {"H250": [-0.35, 0.45, -0.6], "O74": [0.6, -0.41, 1.05], "Ga17": [-1.91, 0.34, -0.95], "Ga21": [1.69, -1.5, 0.08], "Ga27": [-1.08, -0.87, 1.92], "Ga26": [1.14, 1.24, 1.86], "O63": [-2.3, 0.39, 0.94], "Ga18": [0.02, 2.28, -1.06], "O68": [-0.05, 2.49, 0.86], "O101": [1.27, 1.3, -2.08], "O105": [-1.07, -0.86, -2.47], "O119": [1.74, -1.49, -1.79], "O76": [-1.67, -2.38, 0.82], "Ga11": [0.75, -0.31, -2.98], "O66": [-0.66, 0.89, 2.91], "O92": [-1.71, 2.05, -1.67], "O80": [2.7, 1.8, 0.81]}}, "change of HSE06's formation energy in a cell of twice the area, eV": 0.03, "higher_forms_without_the_electronic_search": {"HSE06": [{"eV_higher": 0.08, "net_spin_moment_mu_B": 0, "new_bonds_angstrom": {"Ga17–H250": 1.52}, "broken_bonds_angstrom": {"Ga17–O105": 2.36}}], "r²SCAN": [{"eV_higher": 0.08, "net_spin_moment_mu_B": 0, "new_bonds_angstrom": {"Ga17–H250": 1.52}, "broken_bonds_angstrom": {"Ga17–O105": 2.33}}, {"eV_higher": 0.43, "net_spin_moment_mu_B": 0, "new_bonds_angstrom": {"Ga21–H250": 1.68, "Ga22–H250": 1.75}}, {"eV_higher": 0.57, "net_spin_moment_mu_B": 0, "new_bonds_angstrom": {"Ga22–H250": 1.68, "Ga23–H250": 1.7}}, {"eV_higher": 1.18, "net_spin_moment_mu_B": 0, "new_bonds_angstrom": {"Ga7–H250": 1.76, "Ga22–H250": 1.63}}]}}], "charges_tried_and_not_held": {"r²SCAN": {"0": "an electron lay in the stack's own empty states, wholly or in part"}}, "agreement_of_the_functionals": {"formation_energies_of_one_sign": "3 of 3"}, "run_times": ["r²SCAN relaxation in our DFT code (249 atoms): 51 s on 16 vCPUs (AMD EPYC).", "search of the defect's forms with the learned potential PET-MAD, 2 runs (250 atoms): 398 to 416 s each on 16 vCPUs (Intel Xeon).", "r²SCAN single point with a search for lower states in our DFT code (249 atoms): 101 s on 16 vCPUs (AMD EPYC).", "r²SCAN rough single points on the proposed forms in our DFT code, 5 runs (250 atoms): 88 to 263 s each on 16 vCPUs (AMD EPYC, AMD EPYC 9755, Intel Xeon).", "r²SCAN relaxation in our DFT code, 25 runs (250 atoms): 10 to 30 s each on one H100.", "relaxations with a learned potential, and not DFT, 4 runs (250 atoms): 7 to 16 s each on one shared H100.", "r²SCAN single point with a search for lower states in our DFT code, 2 runs (250 atoms): 12 s each on one H100.", "HSE06 relaxation in our DFT code (249 atoms): 293 s on 16 vCPUs (AMD EPYC).", "HSE06 single point with a search for lower states in our DFT code (249 atoms): 37 s on one H200.", "HSE06 relaxation in our DFT code, 7 runs (250 to 499 atoms): 16 to 87 s each on one H100.", "HSE06 single point with a search for lower states in our DFT code, 5 runs (250 atoms): 35 to 57 s each on one H100.", "HISS single point with a search for lower states in our DFT code, 4 runs (249 to 250 atoms): 51 to 84 s each on one H100.", "TASK single point with a search for lower states in our DFT code, 3 runs (250 atoms): 12 to 20 s each on one H100.", "TASK single point with a search for lower states in our DFT code (249 atoms): 143 s on 16 vCPUs (AMD EPYC).", "HSE06 relaxation in our DFT code (498 atoms): 26 s on one H200."]}